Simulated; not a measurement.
{"formula": "La2AgPtO6", "space_group": "C2/m", "property": "magnetic ordering temperature, exchange couplings and magnons", "method": {"name": "r²SCAN fit to collinear orders' energies, with a classical Monte Carlo", "program": "The DFT code and UppASD 6.0.2", "known_error": "Our tests had too few crystals with such spins to give its error."}, "notes": ["The couplings are from the energies of collinear orders, with the relaxed crystal held. 18 runs were made, in cells of up to 40 atoms. The k-meshes have 32 to 75 points.", "The Curie–Weiss temperature is much rougher than an ordering temperature, and can have the wrong sign where couplings compete.", "A coupling's neighbours are the number of such pairs that an atom of its first site has, on average.", "With the same couplings, quantum spins S would have mean-field and Curie–Weiss temperatures (S + 1)/S times as large as these classical ones.", "The values leave out spin–orbit coupling.", "The remaining notes are on the crystal's structure and ground state.", "r²SCAN can choose the wrong magnetic order, or give one to a crystal that really has none."], "caution": "Some of these results are doubtful; see the notes after them.", "structure": {"cell": {"a": 10.309, "b": 5.497, "c": 5.643, "beta": 119.99}, "sites": [["Ag", "2a", 0, 0, 0], ["La", "4i", 0.2448, 0, 0.7295], ["Pt", "2d", 0, 0.5, 0.5], ["O", "4i", 0.2874, 0, 0.1777], ["O", "8j", 0.0764, 0.255, 0.3354]], "relaxed_in": "r²SCAN", "starting_structure": "a calculated one from the Alexandria database"}, "values": {"neel_temperature_K": 56, "mean_field_temperature_K": 98, "curie_weiss_temperature_K": 41, "model_keeps_the_order": true, "magnon_bandwidth_meV": 88, "fastest_magnon_speed_km_per_s": 24, "mean_spins_with_what_they_induce_μB": {"Ag": 1.0}, "chief_couplings": [{"pair": "Ag–Ag", "distance_Å": 5.5, "neighbours": 2, "spins": "opposed", "J_meV": 0.32}, {"pair": "Ag–Ag", "distance_Å": 5.64, "neighbours": 2, "spins": "opposed", "J_meV": -3.67}, {"pair": "Ag–Ag", "distance_Å": 5.84, "neighbours": 4, "spins": "half opposed", "J_meV": -0.37}, {"pair": "Ag–Ag", "distance_Å": 7.88, "neighbours": 4, "spins": "parallel", "J_meV": 4.67}]}, "ground_state": {"method": "r²SCAN", "program": "dft", "energy_above_hull_meV_per_atom": 54, "magnetic_order": "antiferromagnetic"}, "notes_on_the_results": {"notes": ["They are fitted to E = −Σ J e·e over pairs of unit vectors, so a positive J favours parallel spins. There are 6 couplings, out to 8.9 Å, which take in those of longer bonds. Of the couplings, 2 are too small to tell from none, and taken as none. The fit misses the energies by 0.03 meV per spin, where those energies span 26 meV per spin. Divalent silver is like divalent copper, for which KCuF₃ came out over four times too warm, and it has hardly been tested here.", "All of one atom's couplings add up to: Ag +25.4 meV. In such a sum each counts as positive where it favours this order. In the model, parallel spins lie 7.4 meV per spin above this order, with the structure held.", "In the model this order is stable against every small turn, so no spiral, canting or other order lies lower.", "In one direction its order has next to no stiffness, since its layers or chains are hardly coupled or since couplings cancel, and a lone layer or chain of such spins never quite orders. So the Monte Carlo's figure is only an estimate: the temperature at which the order spreads across the finite sample that was simulated, or across one of its layers. Whether and where the real crystal orders would depend on its anisotropy and on quantum fluctuations, which are left out.", "The magnons are from linear spin-wave theory without anisotropy. The long waves' speed in the slowest direction couldn't be settled.", "The remaining notes are on the crystal's structure and ground state.", "Without a U, the gap in r²SCAN of a compound with moments on an open d shell can be several times too narrow."]}, "run_times": {"this_property": ["r²SCAN single point, 18 runs (spin-polarised): from 7 s (20 atoms, 64 k-points) to 29 s (40 atoms, 45 k-points) on 16 vCPUs (AMD EPYC), summing to 4.8 min.", "UppASD, classical Heisenberg Monte Carlo temperature scan with the model's ground state and spin waves (2 spins and 12 couplings per cell, supercells of some thousands of spins): 29 s on 16 vCPUs (AMD EPYC).", "Together these used 85 vCPU-minutes."]}}